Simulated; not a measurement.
{"formula": "C7H7IO2", "space_group": "P2_1", "property": "band gap under pressure", "method": {"name": "r²SCAN+rVV10, from cells of slightly less and more volume with the shape and atoms relaxed, at 0 K", "program": "dft", "known_error": "In our tests of r²SCAN on nine mostly stiff crystals without moments, the gap's dE/d ln V was on average 1.0 eV from the measured one and its dE/dP 7 meV per GPa, though a soft crystal's error per GPa can be many times that."}, "notes": ["Its molecules, chains or layers are only weakly bound to one another, so the modulus, and any slope per GPa, is rough.", "The slopes leave out spin–orbit coupling, which can change them.", "The remaining notes are on the crystal's structure and ground state.", "In a crystal of molecules, the gap in r²SCAN+rVV10 was typically 35 to 45% narrower than by G₀W₀ in our tests."], "caution": "Some of these results are doubtful; see the notes after them.", "values": {"gap_slope_with_pressure_meV_per_GPa": -84.3, "gap_slope_with_log_volume_eV": 0.82, "least_direct_gap_slope_with_log_volume_eV": 0.66, "hydrostatic_bulk_modulus_GPa": 9.7}, "structure": {"cell": {"a": 7.428, "b": 5.745, "c": 8.747, "beta": 102.15}, "sites": [["C", "2a", 0.0101, 0, 0.166], ["C", "2a", 0.0504, 0.9369, 0.6795], ["C", "2a", 0.1358, 0.3572, 0.3063], ["C", "2a", 0.1625, 0.1593, 0.233], ["C", "2a", 0.1768, 0.5524, 0.8013], ["C", "2a", 0.2066, 0.8136, 0.7854], ["C", "2a", 0.3326, 0.4403, 0.9186], ["H", "2a", 0.1704, 0.4728, 0.6858], ["H", "2a", 0.2176, 0.8925, 0.9013], ["H", "2a", 0.2983, 0.1035, 0.221], ["H", "2a", 0.3081, 0.2547, 0.9292], ["H", "2a", 0.3328, 0.8501, 0.7446], ["H", "2a", 0.3457, 0.5204, 0.0338], ["H", "2a", 0.4628, 0.4613, 0.8809], ["O", "2a", 0.0414, 0.8266, 0.095], ["O", "2a", 0.0728, 0.0953, 0.5934], ["I", "2a", 0.3532, 0.5757, 0.4095]], "relaxed_in": "r²SCAN+rVV10", "starting_structure": "a measured one from the Crystallography Open Database"}, "ground_state": {"method": "r²SCAN+rVV10", "program": "dft", "energy_above_hull_meV_per_atom": 245, "band_gap_eV": 2.38, "band_gap_with_spin_orbit_eV": 2.3, "magnetic_order": "none"}, "notes_on_the_results": {"notes": ["With 2% less and more volume (steps of 0.02 in ln V), and the shape and atoms relaxed, the pressure changes by +0.22 and −0.17 GPa, which is a bulk modulus of 9.7 GPa. Each 1% of volume changes a by 0.75%, b by 0.07% and c by 0.18%, and the angles too.", "The r²SCAN+rVV10 gap changes by −16 meV when squeezed and by +16 meV when stretched, so dE/d ln V is 0.82 eV and dE/dP is −84.3 meV per GPa.", "The least direct gap changes by −13 meV when squeezed and by +13 meV when stretched, so its dE/d ln V is 0.66 eV and its dE/dP is −68.3 meV per GPa.", "A slope of under 1 eV in the volume is within the method's error, so even its sign is unsure."]}, "run_times": {"this_property": ["r²SCAN+rVV10 relaxation in a fixed cell, 9 runs (34 atoms, 120 k-points): from 31 s (1 step) to 98 s (8 steps) on 16 vCPUs (Intel Xeon), summing to 9.8 min.", "r²SCAN+rVV10 single point with band energies, 3 runs (34 atoms): from 19 s (36 k-points, bands at 66 k-points) to 21 s (24 k-points, bands at 60 k-points) on 16 vCPUs (Intel Xeon), summing to 61 s.", "Together these used 2.9 vCPU-hours."]}}